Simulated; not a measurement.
{"formula": "ScPd6Cu", "space_group": "Fm-3m", "property": "orbital make-up of the electronic states", "method": {"name": "r²SCAN, with Löwdin's projections of the states", "program": "our DFT code", "known_error": "In our tests on 61 crystals, our DFT code and VASP agreed within 0.05 eV on a centre and 1 point on a share nine times in ten, but another choice of orbitals often changes a share by 10 to 60% of itself, and typically moves a centre by 0.1 eV, or by 0.3 for an early metal's d and 0.7 for a metal's p."}, "notes": ["Our DFT code projects the states on free atoms' orbitals, made orthogonal by Löwdin's method, and our own script averages over energy, so counts and shares are approximate.", "A shell's centre is the mean energy of the middle 80% of its filled states, over all its element's atoms, and its marks are the means around their 10% and 90% points. Its count includes its share of the bonds, so a formally empty shell has one too.", "Energies are from the Fermi level, and states are counted down to −12 eV, or −17 for Sc 3d. A shell may have gaps between its marks, so its centre is a mean and needn't be a level. Weight in a distant band can pull a mark far out, and the centre too.", "Densities of states are of both spins, and are converged to about 5%, except beside narrow peaks and in dips. Those at the Fermi level are averaged over about 0.1 eV, so beside a steep edge they take in its tail.", "The rest of the states lies in shells that aren't named, such as most elements' outer s, or in no orbital, as between the atoms. Most metals' empty p shells aren't projected on, so their neighbours' counts and shares take in part of that weight.", "The d shell of Sc is wide enough to take in part of the neighbours' states, so its weight in the filled states and at the Fermi level can be too high."], "structure": {"cell": {"a": 7.825}, "sites": [["Sc", "4a", 0, 0, 0], ["Pd", "24d", 0, 0.25, 0.25], ["Cu", "4b", 0.5, 0.5, 0.5]], "relaxed_in": "r²SCAN", "starting_structure": "a calculated one, made by putting other elements into a structure from the Materials Project or the Crystallography Open Database and relaxing it with the learned potential PET-OMat"}, "values": {"filled_shells": {"Sc 3d": {"electrons_per_atom": 1.7, "centre_eV": -3.09, "lower_mark_eV": -4.8, "upper_mark_eV": -1.0}, "Pd 4d": {"electrons_per_atom": 9.4, "centre_eV": -2.72, "lower_mark_eV": -4.6, "upper_mark_eV": -0.8}, "Cu 3d": {"electrons_per_atom": 9.7, "centre_eV": -2.18, "lower_mark_eV": -3.7, "upper_mark_eV": -1.0}}, "states_at_the_fermi_level_per_eV_per_atom": 0.81, "mean_states_per_eV_per_atom_in_ranges_from_the_fermi_level": {"−1.5 to 0 eV": 1.38, "−0.3 to 0 eV": 1.04, "0 to 0.3 eV": 0.61, "0 to 1.5 eV": 0.31}, "shares_at_the_fermi_level_percent": {"Pd 4d": 75, "Cu 3d": 5, "Sc 3d": 4, "the rest": 16}, "states_at_the_fermi_level_per_eV_per_atom_of_its_element": {"Sc 3d": 0.27, "Pd 4d": 0.8, "Cu 3d": 0.33}}, "ground_state": {"method": "r²SCAN", "program": "our DFT code", "energy_above_hull_meV_per_atom": 55, "magnetic_order": "none"}, "notes_on_the_results": {"notes": ["Within 1.5 eV of the Fermi level the density of states, per eV and atom and averaged over about 0.1 eV, is highest (2.06) at −1.45 eV. Within 1.5 eV of the Fermi level it is lowest (0.11) at +1.25 eV."]}, "run_times": {"this_property": ["Our DFT code, r²SCAN single point with density of states (8 atoms, 8×8×8 k-mesh, 15×15×15 k-mesh for the density of states): 27 s on 4 vCPUs (AMD EPYC)."]}}